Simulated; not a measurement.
{"formula": "Mn5Ga", "space_group": "Cmmm", "property": "altermagnetism and spin splitting", "method": {"name": "r²SCAN", "program": "dft", "known_error": "Its classing of a given order agreed with a second analysis for all 137 antiferromagnets in our tests, so it is as sure as the calculated order and structure."}, "notes": ["The remaining notes are on the crystal's structure and ground state.", "r²SCAN can give a metal moments that are too large, or that the real one lacks, and can choose the wrong order.", "r²SCAN's large moments on Mn made several metals' volumes over 5% too large in our tests."], "values": {"is_altermagnet": false, "largest_spin_moment_within_a_sphere_μB": 3.83}, "structure": {"cell": {"a": 4.068, "b": 10.612, "c": 4.07}, "sites": [["Mn", "2a", 0, 0, 0], ["Mn", "4i", 0, 0.3345, 0], ["Mn", "4j", 0, 0.1685, 0.5], ["Ga", "2c", 0.5, 0, 0.5]], "relaxed_in": "r²SCAN", "starting_structure": "a calculated one from the Alexandria database"}, "ground_state": {"method": "r²SCAN", "program": "dft", "energy_above_hull_meV_per_atom": 16, "magnetic_order": "antiferromagnetic"}, "notes_on_the_results": {"notes": ["In the calculated order, spins are opposed in all of the Mn3–Mn3 pairs at 2.67 Å and in all of the Mn1–Mn2 pairs at 2.69 Å. An element's sites are numbered as they come in the structure. The real crystal's pattern can be another.", "It isn't an altermagnet, since a translation takes one spin's atoms to the other's, which makes the two spins' bands the same at every k-point. None of the orders that were searched is one."]}}